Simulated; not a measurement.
{"formula": "ZnGeF6", "space_group": "R-3", "property": "orbital make-up of the electronic states", "method": {"name": "r²SCAN, with Löwdin's projections of the states", "program": "our DFT code", "known_error": "In our tests on 61 crystals, our DFT code and VASP agreed within 0.05 eV on a centre and 1 point on a share nine times in ten, but another choice of orbitals often changes a share by 10 to 60% of itself, and typically moves a centre by 0.1 eV, or by 0.3 for an early metal's d and 0.7 for a metal's p."}, "notes": ["Our DFT code projects the states on free atoms' orbitals, made orthogonal by Löwdin's method, and our own script averages over energy, so counts and shares are approximate.", "A shell's centre is the mean energy of the middle 80% of its filled states, over all its element's atoms, and its marks are the means around their 10% and 90% points. Its count includes its share of the bonds, so a formally empty shell has one too.", "What a shell has below the lowest energy that is counted, as in the 2s bands of N, O and F, is left out, so its count can be short.", "In our tests against measurement (in arXiv:1505.05245 and arXiv:2007.11150), r²SCAN put the d states of Zn and Cd 1.6 to 3.2 eV too high.", "Energies are from the valence-band top, and states are counted down to −12 eV, or −17 for Zn 3d and Ge 4s. A shell may have gaps between its marks, so its centre is a mean and needn't be a level. Weight in a distant band can pull a mark far out, and the centre too.", "The shares of the highest filled and the lowest empty state are means over any states that are degenerate with them. Those within 0.3 eV can differ, since a flatter band nearby can outweigh that state.", "The remaining notes are on the crystal's structure and ground state.", "The gap of a halide in r²SCAN is typically 25 to 35% too narrow, by our tests."], "caution": "Some of these results are doubtful; see the notes after them.", "structure": {"cell": {"a": 4.96, "c": 13.279}, "sites": [["Zn", "3a", 0, 0, 0], ["Ge", "3b", 0, 0, 0.5], ["F", "18f", 0.0226, 0.3869, 0.2451]], "relaxed_in": "r²SCAN", "starting_structure": "a calculated one, made by putting other elements into a structure from the Materials Project or the Crystallography Open Database and relaxing it with the learned potential PET-OMat"}, "values": {"filled_shells": {"Zn 3d": {"electrons_per_atom": 10.0, "centre_eV": -2.14, "lower_mark_eV": -3.8, "upper_mark_eV": -0.2}, "Ge 4s": {"electrons_per_atom": 0.5, "centre_eV": -7.25, "lower_mark_eV": -7.4, "upper_mark_eV": -5.4}, "Ge 4p": {"electrons_per_atom": 0.7, "centre_eV": -4.22, "lower_mark_eV": -5.1, "upper_mark_eV": -1.8}, "F 2p": {"electrons_per_atom": 5.6, "centre_eV": -2.11, "lower_mark_eV": -5.0, "upper_mark_eV": -0.5}}, "shares_within_0.3_eV_of_the_valence_band_top_percent": {"F 2p": 61, "Zn 3d": 37, "the rest": 1}, "shares_within_0.3_eV_of_the_conduction_band_bottom_percent": {"Ge 4s": 32, "F 2p": 12, "Ge 4p": 1, "the rest": 56}, "shares_of_the_highest_filled_state_percent": {"F 2p": 62, "Zn 3d": 37, "the rest": 1}, "shares_of_the_lowest_empty_state_percent": {"Ge 4s": 32, "F 2p": 10, "the rest": 58}}, "ground_state": {"method": "r²SCAN", "program": "our DFT code", "energy_above_hull_meV_per_atom": 0, "magnetic_order": "none"}, "notes_on_the_results": {"notes": ["The rest of the states lies in shells that aren't named, such as most elements' outer s, or in no orbital, as between the atoms. At the conduction-band bottom it is so large that the named shells are a poor description. Most metals' empty p shells aren't projected on, so their neighbours' counts and shares take in part of that weight."]}, "run_times": {"this_property": ["Our DFT code, r²SCAN single point with density of states (8 atoms, 6×6×6 k-mesh, 14×14×14 k-mesh for the density of states): 10 s on 16 vCPUs (AMD EPYC)."]}}